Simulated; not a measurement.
{"formula": "CuAtO3(OH)", "space_group": "Pnma", "property": "Bader charges", "method": {"name": "r²SCAN+U (U = 3 eV on Cu), with Bader's analysis of the density", "program": "our DFT code", "known_error": "In our tests on over 100 crystals, our DFT code's and VASP's mean charges of an element differed by 0.01 e in the median, and by about 0.3 e at most, in perchlorates, where our DFT code's match a calculation with all the electrons."}, "notes": ["Sites are numbered by element in the order of the structure's list, and are given only where an element's atoms differ by 0.05 e or more.", "A Bader charge is not an oxidation state: in a salt it's usually smaller, and in an alloy it also counts how the atoms share the space.", "Our own script averages the atoms' charges, and gives any maximum of the density on a bond between two like atoms of a non-metal or metalloid to those atoms.", "The values leave out spin–orbit coupling.", "The remaining notes are on the crystal's structure and ground state.", "Nearly all the compounds of At from which the hull is built are copies of like elements' compounds, so a missing competing phase is likelier than usual.", "Spin–orbit coupling, left out unless a result names it, is strong in At. In our r²SCAN tests it raised four astatides' formation energies by 0.2 eV per At atom, lowered KAtF₄'s by as much, and narrowed the astatides' gaps by up to 0.9 eV.", "In our tests on ten oxides and oxychlorides of divalent Cu, the gap in r²SCAN with a U missed measured ones by 0.4 eV on average, and was from 1.0 too narrow to 0.4 too wide.", "With spin–orbit coupling a gap in r²SCAN+U is usually too narrow, so it needn't be nearer the real one than the gap without.", "r²SCAN+U can choose the wrong magnetic order, or give one to a crystal that really has none."], "caution": "The crystal's structure or ground state is in some doubt; see the notes after the results.", "values": {"mean_charges_e": {"Cu": 1.27, "At": 2.74, "O": -1.16, "H": 0.64}, "charges_of_unlike_sites_e": {"O1": -1.23, "O2": -1.12, "O3": -1.14}, "mean_basin_volumes_Å3": {"Cu": 9.8, "At": 16.3, "O": 13.9, "H": 1.6}}, "structure": {"cell": {"a": 11.003, "b": 6.579, "c": 4.594}, "sites": [["Cu", "4a", 0, 0, 0], ["At", "4c", 0.2518, 0.25, 0.0533], ["O", "4c", 0.0363, 0.25, 0.2129], ["O", "4c", 0.3955, 0.25, 0.8142], ["O", "8d", 0.1624, 0.0381, 0.8164], ["H", "4c", 0.5057, 0.25, 0.0851]], "relaxed_in": "r²SCAN+U (U = 3 eV on Cu)", "starting_structure": "a guess, made by putting other elements into another crystal's structure, with its cell estimated from like compounds, by learned potentials and a fit to DFT's volumes"}, "ground_state": {"method": "r²SCAN+U", "program": "our DFT code", "energy_above_hull_meV_per_atom": 0, "magnetic_order": "antiferromagnetic"}, "notes_on_the_results": {"notes": ["The remaining notes are on the crystal's structure and ground state.", "The ground state's band edges weren't searched for again with spin–orbit coupling, so its gap with that may be too wide."]}, "run_times": {"this_property": ["Our DFT code, r²SCAN+U single point with Bader charges (28 atoms, 120 k-points, spin-polarised): 51 s on 16 vCPUs (Intel Xeon)."]}}